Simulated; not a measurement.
{"formula": "TmMo6S8", "space_group": "R-3", "property": "plasma frequency and Fermi velocity", "method": {"name": "r²SCAN", "program": "Our DFT code and BoltzTraP2 26.3.1", "known_error": "In our tests on 28 metals, its plasma frequencies missed the measured ones by 13% in the median and were mostly too high, most of all in the magnets Fe and FeSn, at 1.7 and 2.6 times the measured."}, "notes": ["BoltzTraP2 interpolated the bands from 342 irreducible k-points. The sums over the Fermi surface are at 300 K, without spin–orbit coupling. The plasma frequency is Drude's, unscreened. All electrons are taken to have one mean free path λ, which isn't calculated. Correlations that make electrons heavier are left out.", "The remaining notes are on the crystal's structure and ground state.", "Tm is calculated as trivalent, with its 4f electrons held in the core, so their moment and levels are left out. Its PAW file is pslibrary's, regenerated with an added f projector that was set by agreement with VASP."], "structure": {"cell": {"a": 9.117, "c": 11.253}, "sites": [["Tm", "3a", 0, 0, 0], ["Mo", "18f", 0.0186, 0.1761, 0.4018], ["S", "6c", 0, 0, 0.2364], ["S", "18f", 0.0034, 0.6213, 0.7486]], "relaxed_in": "r²SCAN", "starting_structure": "a calculated one from the Materials Project"}, "values": {"plasma_frequency_eV": 1.5, "rms_fermi_velocity_1e5_m_per_s": 2.09, "resistivity_times_mean_free_path_1e-16_ohm_m2": 46.9, "lowest_plasma_frequency_eV": 1.03, "highest_plasma_frequency_eV": 2.15, "resistivity_times_mean_free_path_along_best_axis_1e-16_ohm_m2": 22.6, "resistivity_times_mean_free_path_along_worst_axis_1e-16_ohm_m2": 101}, "ground_state": {"method": "r²SCAN", "program": "our DFT code", "energy_above_hull_meV_per_atom": 0, "magnetic_order_without_4f_moments": "none"}, "notes_on_the_results": {"notes": ["The plasma frequency is 1.03 eV in the ab plane and 2.15 along c, with a root mean square of 1.50. On their own k-mesh, these sums have 0.35 states per eV and atom at the Fermi level.", "The resistivity times λ is 101 × 10⁻¹⁶ Ω m² in the ab plane and 22.6 along c, with a harmonic mean of 46.9.", "The remaining notes are on the crystal's structure and ground state.", "The ground state's Fermi level lies about 0.2 eV below a gap of about 1.1 eV, with 1 hole between them for every 15 atoms."]}, "run_times": {"this_property": ["Our DFT code, r²SCAN single point with band energies, 5 runs (15 atoms, 196 k-points): from 10 s (bands at 46 k-points) to 27 s (bands at 320 k-points) on 16 vCPUs (AMD EPYC), summing to 1.8 min.", "BoltzTraP2, band interpolation and Boltzmann transport, 3 runs (15 atoms, 4 bands): from 2 s (46 irreducible k-points) to 2 s (342 irreducible k-points) on 4 vCPUs (Intel Xeon), summing to 6 s.", "Together these used 29 vCPU-minutes."]}}